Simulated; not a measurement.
{"formula": "Sr2GaNbO6", "space_group": "I4/m", "property": "point defect", "of": {"defect": "W on Nb's site"}, "method": {"name": "HSE06 supercell at one k-point, with the atoms held where r²SCAN left them after a search in PBEsol, and corrected for its size", "program": "VASP 6.6.1, with our DFT code for the band gap and the permittivities, and pydefect 0.10.1 for the correction", "known_error": "Twenty donors' levels were 0.13 eV from measured ones on average, but the eight deeper than 0.1 eV were 0.3 off and the worst 1.2."}, "notes": ["Charges from +1 to −3 were calculated, in a supercell of 60 atoms whose images lie 9.6 Å apart. There, at one mean-value k-point, away from Γ, VASP relaxed 16 defect structures with PBEsol, and then, with r²SCAN, the best at each charge that the defect held. A relaxation stops, often at its first step in the second functional, once it is predicted to gain under 4 meV more in the first or 8 meV in the second, and that gain is counted. One that runs out of steps may have up to 50 meV left. The size correction (after Kumagai and Oba) uses a static permittivity of 28 to 31 by axis.", "VASP then ran HSE06 on five of the defect's structures and on the perfect cell, with the atoms held. Those are the states that were stable in r²SCAN or might become so, with any other spin that lay lowest in PBEsol but that neither of the two could hold, and the hybrid hasn't tested any other charge. The valence-band top is the perfect cell's highest level, moved by r²SCAN's step from its k-point to the true top, and the gap of 5.0 eV is HSE06's by our DFT code.", "Each charge's spin was chosen at a k-point that splits degenerate levels, and in PBEsol unless another came close there, so a higher one may be the true one. Only the nearest neighbours are listed, so longer bonds may be left out.", "Spin–orbit coupling is left out, though it is strong in the 5d shell of W, so any level or spin that involves that shell is less sure.", "The remaining notes are on the crystal's structure and ground state.", "In a wide-gap oxide of Ti, V, Nb, Ta, Mo or W, the gap in r²SCAN is typically 0 to 15% below the measured edge of absorption, by our tests."], "caution": "Some of these results are doubtful; see the notes after them.", "values": {"host_band_gap_eV": 4.96, "stable_charges": null, "transition_levels": [{"charges": "+1/0", "above_valence_band_eV": 3.76, "below_conduction_band_eV": 1.2}, {"charges": "0/-1", "above_valence_band_eV": 4.33, "below_conduction_band_eV": 0.63}, {"charges": "-1/-2", "above_valence_band_eV": null, "below_conduction_band_eV": null}]}, "structure": {"cell": {"a": 5.562, "c": 7.929}, "sites": [["Sr", "4d", 0, 0.5, 0.25], ["Ga", "2a", 0, 0, 0], ["Nb", "2b", 0, 0, 0.5], ["O", "4e", 0, 0, 0.2501], ["O", "8h", 0.2218, 0.2779, 0]], "relaxed_in": "r²SCAN", "starting_structure": "a calculated one from the Materials Cloud three-dimensional crystals database, as copied in the data set Massive Atomic Diversity"}, "ground_state": {"method": "r²SCAN", "program": "our DFT code", "energy_above_hull_meV_per_atom": 0, "magnetic_order": "none"}, "notes_on_the_results": {"notes": ["A carrier is widely spread in the hybrid. In so small a cell its exchange with itself and the size correction then make its level too deep, so that isn't settled.", "As the Fermi level rises through the gap, the defect's charge seems to go from +1 to 0, then −1, then −2. (+1/0) lies 3.76 eV above the valence-band top and 1.20 eV below the conduction-band bottom. (0/−1) lies 4.33 eV above the valence-band top and 0.63 eV below the conduction-band bottom. (−1/−2) isn't settled, and came out 4.81 eV above the valence-band top and 0.15 eV below the conduction-band bottom.", "Counting from the valence-band top, the study from r²SCAN's energies, in the same gap, has (+1/0) at 3.95 eV; (0/−1) at 4.37 eV.", "At a charge of +1, it has 6 O at 1.92 Å, where Nb had 6 O at 1.98 Å. At a charge of 0, with one unpaired electron and 80% of the atoms' spin on one W, it has 6 O at 1.92 to 2.00 Å, where Nb had 6 O at 1.98 Å. At a charge of −1, with two unpaired electrons and 85% of the atoms' spin on one W, it has 6 O at 2.00 to 2.04 Å, where Nb had 6 O at 1.98 Å. At a charge of −2, with three unpaired electrons and 71% of the atoms' spin on one W, it has 6 O at 2.03 to 2.06 Å, where Nb had 6 O at 1.98 Å.", "At a charge of −1, HSE06 leaves a force of 0.8 eV/Å, net of any in the perfect cell, on an atom, so that state might gain up to some tenths of an eV by relaxing. At a charge of −2 a carrier has a wide orbital, which in so small a cell gains up to 0.18 eV too much by exchange with itself, so it may be bound that much less.", "Where W has a partly filled d or f shell, its levels are less sure, since its structures and spins come from semilocal functionals, and a hybrid too can misplace such a shell. At a charge of −3 a state with four unpaired electrons lay lowest in PBEsol, but had some of its charge in a band. So the one that was kept, with no unpaired electrons, may be an excited state, and that charge more stable than it seems. That near the conduction-band bottom, and at so high a charge, (−1/−2) may not lie in the gap at all, given the error of the correction for the cell's size.", "These further numbers aren't settled. A state at a charge of −3 isn't counted, since a carrier is held only weakly or loosely, and a distortion that wasn't calculated might trap it. If it is counted, then by HSE06's own states, at +1, 0, −1, −2 and −3, (−1/−3) lies 0.39 eV below the conduction-band bottom. The energy of so spread an electron depends on the cell. At its one k-point, the perfect crystal's lowest empty level lies 0.00 eV above the conduction-band bottom, and the electron gains up to 0.18 eV by exchange with itself.", "In the study in r²SCAN, the last electron at a charge of −1 is bound hardly more deeply, if at all, than one that traps itself in the perfect crystal, which gains 0.55 eV with its self-interaction avoided. So it may belong or pass to the host, and that charge may not be stable. In such a compound of Nb, HSE06's gap may be too wide as well as too narrow, and the levels' depths err with it."]}, "run_times": {"this_property": ["Our DFT code, r²SCAN single point (10 atoms, 4×4×4 k-mesh): 7 s on 4 vCPUs (AMD EPYC).", "Our DFT code, HSE06 single point with band energies (10 atoms, 4×4×4 k-mesh, bands at 4 k-points): 27 s on 16 vCPUs (AMD EPYC).", "Our DFT code, r²SCAN single point with band energies (10 atoms, 6×6×6 k-mesh, bands at 4 k-points): 10 s on 4 vCPUs (AMD EPYC).", "Our DFT code, r²SCAN DFPT Γ-point phonons, permittivity and Born charges with their ground state (10 atoms, 4×4×4 k-mesh, further k-points of its own for the field's response): 14 s on 16 vCPUs (AMD EPYC).", "pydefect, finite-size charge corrections, 23 runs: 2 to 3 s each on 4 vCPUs (AMD EPYC), summing to 48 s.", "Its runs, timed or not, include those on the perfect crystal, and the semilocal search for the defect's structures."]}}